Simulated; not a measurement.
{"formula": "Ba3Sn2P4", "space_group": "P2_1/c", "property": "point defect", "of": {"defect": "Sn vacancy", "site": ["Sn", "4e", 0.3542, 0.6203, 0.413]}, "method": {"name": "r²SCAN+rVV10 supercell at one k-point, searched from several starting structures in PBEsol, corrected for its size, and set against HSE06's band edges", "program": "VASP 6.6.1, with our DFT code for the band edges and the permittivity, and pydefect 0.10.1 for the correction"}, "notes": ["Charges from +4 to −4 were calculated, in a supercell of 108 atoms whose images lie 13.1 Å apart. There, at one mean-value k-point, away from Γ, VASP relaxed 30 defect structures with PBEsol, and then, with r²SCAN+rVV10, the best at each charge that the defect held. A relaxation stops, often at its first step in the second functional, once it is predicted to gain under 4 meV more in the first or 8 meV in the second, and that gain is counted. One that runs out of steps may have up to 50 meV left. The size correction (after Kumagai and Oba) uses a static permittivity of 16.8 to 18.2 by axis. Of two sites it is on the one that is lowest at a charge of 0, by 1.21 eV in PBEsol. Its other charges were started only there, and on another site its levels may differ.", "Two or more of the vacancy's holes can bond the anions around it in many ways, and the search began from few of those. In our tests on cations' vacancies a wider one lowered some states by over 1 eV, and changed the stable charges of 25 of 38, mostly by adding a positive one low in the gap. So at the charges that hold that many holes the energy may be too high, and a stable charge or a level may be missing or wrong."], "caution": "Some of these results are doubtful; see the notes after them.", "structure": {"cell": {"a": 7.906, "b": 19.331, "c": 7.878, "beta": 112.82}, "sites": [["Ba", "4e", 0.1813, 0.1955, 0.0515], ["Ba", "4e", 0.233, 0.0614, 0.5481], ["Ba", "4e", 0.2968, 0.688, 0.9302], ["Sn", "4e", 0.2276, 0.5055, 0.5542], ["Sn", "4e", 0.3542, 0.6203, 0.413], ["P", "4e", 0.0268, 0.5571, 0.7099], ["P", "4e", 0.0694, 0.6793, 0.1989], ["P", "4e", 0.4421, 0.1897, 0.8166], ["P", "4e", 0.4688, 0.072, 0.2811]], "relaxed_in": "r²SCAN+rVV10", "starting_structure": "a measured one from the Crystallography Open Database"}, "values": {"host_band_gap_eV": 1.34, "stable_charges": [2, 0, -2, -3, -4], "further_charges_may_be_stable": true, "transition_levels": [{"charges": "+2/0", "above_valence_band_eV": 1.0, "below_conduction_band_eV": 0.35}, {"charges": "0/-2", "above_valence_band_eV": 1.02, "below_conduction_band_eV": 0.32}, {"charges": "-2/-3", "above_valence_band_eV": 1.04, "below_conduction_band_eV": 0.31}, {"charges": "-3/-4", "above_valence_band_eV": 1.33, "below_conduction_band_eV": 0.01}], "formation_energy_with_fermi_level_at_valence_band_top_eV": {"+4": 0.99, "+3": 0.53, "+2": 0.21, "+1": 1.42, "0": 2.21, "-2": 4.25, "-3": 5.29, "-4": 6.62}, "formation_energy_with_fermi_level_in_mid_gap_eV": 1.56, "growth_for_these_energies": {"favours_the_defect": "most", "chemical_potentials_from_elements_at_0_K_eV": {"Sn": -0.19}, "in_equilibrium_with": ["solid Ba₃P₄ from the Materials Project"]}, "opposite_growth": {"chemical_potentials_from_elements_at_0_K_eV": {"Sn": 0.0}, "in_equilibrium_with": ["elemental Sn"], "adds_to_formation_energy_eV": 0.19}, "unpaired_electrons": {"+2": 0, "0": 0, "-2": 0, "-3": 1, "-4": 0}, "capture_of_a_carrier": {"charge_before": 0, "captures": "hole", "zero_phonon_line_eV": 0.79, "relaxation_energy_eV": 0.32, "mean_phonon_energy_meV": 24, "huang_rhys_factor": 13.5, "classical_barrier_to_nonradiative_capture_eV": 0.17, "emission_peak_if_radiative_eV": 0.46, "emission_width_at_300_K_eV": 0.32}}, "ground_state": {"method": "r²SCAN+rVV10", "program": "our DFT code", "energy_above_hull_meV_per_atom": 0, "magnetic_order": "none"}, "notes_on_the_results": {"notes": ["Aligned by the mean electrostatic potential, HSE06's valence-band top lies 0.23 eV below r²SCAN+rVV10's, and its conduction-band bottom 0.18 eV above r²SCAN+rVV10's, whose gap is 0.94 eV with the supercell's settings. These values leave out spin–orbit coupling, which hardly changes the ground state's gap. Unless it is said below, a deep level stays put while those edges move, so its depth changes by that edge's shift.", "The level (+2/0) takes more than one electron at once (negative U), and there the charge +1 lies 0.21 eV higher. The level (0/−2) is where those two charges cross, but the charge −1 may be stable between them, since its hole might trap itself in so polar a crystal, and no distortion that would trap it was calculated. The charge of 0 may not be stable at all, since the state at a charge of −1 may lie lower.", "At a charge of 0, one P atom nearby moves 2.4 Å, into the empty site, and then has 1 P at 2.16 Å and 1 Sn at 2.59 Å. At a charge of +2, one P atom nearby moves 2.6 Å, into the empty site, and then has 2 P at 2.18 to 2.25 Å and 1 Sn at 2.65 Å. At a charge of −2, one Sn atom nearby moves 2.7 Å, into the empty site (so that the vacancy is then on that atom's site), and then has 3 P at 2.46 to 2.56 Å. At a charge of −3, with one unpaired electron and 38% of the atoms' spin on one Sn, one Sn atom nearby moves 2.4 Å, into the empty site (so that the vacancy is then on that atom's site), and then has 3 P at 2.55 to 2.72 Å. At a charge of −4, one Sn atom nearby moves 2.2 Å, into the empty site (so that the vacancy is then on that atom's site), and then has 3 P at 2.66 to 2.93 Å.", "At a charge of 0 the defect can capture a hole from the valence-band top, which frees 0.79 eV. The atoms then move, by 5.8 amu^½ Å in mass-weighted distance, and give 0.32 eV to phonons, so the emission peaks at 0.46 eV. Of that relaxation, 0.06 eV is the correction for the cell's size, mostly for the ions' polarisation beyond it. The motion and its forces are only those within the cell. By the forces that set off that motion, the phonons' mean energy is 24 meV, and so the Huang–Rhys factor is 13. That makes the band 0.21 eV wide at half its height in the cold, and 0.32 eV at 300 K. The two states' parabolas cross 0.17 eV up, which is the classical barrier to capture without light. Any error in HSE06's gap passes into these energies. This capture is at the level (+1/0), 0.79 eV above the valence-band top and 0.56 eV below the conduction-band bottom. That isn't among the levels above, since the state at a charge of +1 misses being stable by 0.21 eV where it comes nearest. In that state, with one unpaired electron and 64% of the atoms' spin on two P, one P atom nearby moves 2.5 Å, into the empty site, and then has 1 P at 2.14 Å. Stiff modes rule the phonons' mean energy, so the Huang–Rhys factor is a lower bound. In our tests in GaN, this method's emission peaks were 0.15 to 0.9 eV too low.", "That near the conduction-band bottom, and at so high a charge, (−3/−4) may not lie in the gap at all, given the error of the correction for the cell's size.", "These further numbers aren't settled. A state at a charge of −1 isn't counted, since a carrier might trap itself more deeply. If it is counted, then by r²SCAN+rVV10's own states, at +4, +3, +2, +1, 0, −1, −2, −3 and −4, the metastable (−1/−2) lies 0.64 eV above the valence-band top.", "At a charge of +4 and +3, where it isn't stable, the last carriers may be the band's own, which only so small a cell holds near the defect. The size correction reaches 1.6 eV, so the energy at a charge of −4 is less sure. The level (−3/−4) lies inside r²SCAN's own conduction band, and would leave the gap if it moved with that edge to HSE06's. At a charge of +2 it has in effect become P on Sn's site beside a vacancy of P. No barrier to that change was calculated, so a plain vacancy may persist, with other levels. At a charge of −2, −3 and −4 the vacancy has moved from the site that is named to a neighbouring one, which may be of another kind. Only the nearest neighbours are listed, so longer bonds may be left out.", "The remaining notes are on the crystal's structure and ground state.", "At its size, the gap in r²SCAN+rVV10 is typically 20 to 40% too narrow, by our tests, and can be under half the real one."], "on_the_method": {"known_error": "This sort of defect wasn't checked systematically, but donors' levels deeper than 0.1 eV were 0.4 eV from measured ones on average, and anion vacancies' 0.6 eV; formation energies were 0.5 eV off for Schottky and Frenkel pairs, nearly all in halides, and a like calculation of neutral oxygen vacancies was 0.8 eV off."}}, "run_times": {"this_property": ["Our DFT code, r²SCAN single point (36 atoms, 10 k-points): 37 s on 4 vCPUs (AMD EPYC).", "Our DFT code, r²SCAN single point (36 atoms, 48 k-points): 29 s on 16 vCPUs (AMD EPYC).", "Our DFT code, r²SCAN single point with band energies, 3 runs (36 atoms, 10 k-points): from 17 s (bands at 10 k-points) to 42 s (bands at 43 k-points) on 16 vCPUs (AMD EPYC), summing to 78 s.", "Our DFT code, HSE06 single point with band energies (36 atoms, 6 k-points, bands at 3 k-points): 5.1 min on 32 vCPUs (AMD EPYC).", "Our DFT code, r²SCAN single point with band energies (36 atoms, 20 k-points, bands at 4 k-points): 21 s on 16 vCPUs (AMD EPYC).", "Our DFT code, r²SCAN DFPT Γ-point phonons, permittivity and Born charges with their ground state (36 atoms, 24 k-points, further k-points of its own for the field's response): 8.5 min on 16 vCPUs (AMD EPYC).", "pydefect, finite-size charge corrections, 36 runs: 2 to 4 s each on 4 vCPUs, summing to 90 s.", "Its runs, timed or not, include those on the perfect crystal, and any on an element, but not those behind its hull of competing phases."]}}